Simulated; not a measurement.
{"series": "On the (110) face of a rutile difluoride, a metal atom takes 1 C₂H₅ in exchange for the surface's halide", "what_changes": "the compound", "about": "These values are gathered from the members' own records, and the series may have further members that aren't given here. A pair of members is compared in the methods that have both. The methods disagree on it if two put it in opposite orders, each by more than any stated margin, and it's otherwise too close to tell if one is within that margin. Signs are counted likewise. A percentage is null where the mean size is within the margin. Agreement between methods doesn't show that they're right.", "quantities": [{"quantity": "the energy to take up the last ligand from its acid, in eV", "methods_and_checks": ["A model of a step in thermal atomic layer etching. Materials and reagents are varied systematically, so this pair needn't be a known or workable etch. Each value is the energy of its equation's right side less the left, so a large positive one is a very unfavourable step. What isn't in square brackets is a gas. Each gas is the one written molecule, though some would condense or form dimers, as those of Al and Ga do strongly. Plane-wave PAW DFT, with no zero-point terms. Learned potentials proposed the structures, r²SCAN+rVV10 converged them, and any other method is a single point on those. RPBE has no dispersion term, so can put a state that dispersion binds, as it does a large adsorbed molecule, far too high. This sort missed our check against the temperatures at which chlorosilanes and TiCl₄ begin to etch fluoride powders, which tests only an order. Over 17 cases, the energy of an atom's whole removal from one flat face in r²SCAN+rVV10 put 28 of 38 like pairs (74%) in the measured order, where the mark was 75% and chance gives 50%. Those cases rest on seven slabs, and no other ligand or sort of surface was tested. With two or more ligands on the atom, one search alone can miss a far lower form. "], "members": [{"member": "MgF₂", "note": "[surface] + C₂H₆ → [Mg with 1 C₂H₅] + HF.", "r²SCAN+rVV10": 3.63, "HSE06-D3(BJ)": 3.48, "rev-vdW-DF2": 3.57, "RPBE": 3.88, "ωB97M-V": 3.57}, {"member": "NiF₂", "note": "[surface] + C₂H₆ → [Ni with 1 C₂H₅] + HF.", "r²SCAN+rVV10": 2.26, "HSE06-D3(BJ)": 2.49, "rev-vdW-DF2": 1.38, "RPBE": 1.96}, {"member": "ZnF₂", "note": "[surface] + C₂H₆ → [Zn with 1 C₂H₅] + HF. By a learned potential, the surface with 1 C₂H₅ on its Zn atom and 1 F fewer is metastable by about 0.6 eV.", "r²SCAN+rVV10": 2.14, "HSE06-D3(BJ)": 2.09, "rev-vdW-DF2": 1.99, "RPBE": 2.42, "ωB97M-V": 2.14}], "agreement": {"margin": 0.03, "all methods but RPBE": {"on_each_member's_sign": {"agree": 3, "disagree": 0}, "on_each_pair's_order": {"agree": 2, "disagree": 1}}, "all methods": {"on_each_member's_sign": {"agree": 3, "disagree": 0}, "on_each_pair's_order": {"agree": 2, "disagree": 1}}, "HSE06-D3(BJ) against r²SCAN+rVV10": {"on_each_member's_sign": {"agree": 3, "disagree": 0}, "on_each_pair's_order": {"agree": 3, "disagree": 0}, "mean_difference": 0.01, "mean_absolute_difference_as_percent_of_the_mean_size": 5.4, "mean_absolute_difference_in_changes_between_members_as_percent_of_their_mean_size": 25.5}, "rev-vdW-DF2 against r²SCAN+rVV10": {"on_each_member's_sign": {"agree": 3, "disagree": 0}, "on_each_pair's_order": {"agree": 2, "disagree": 1}, "mean_difference": -0.363, "mean_absolute_difference_as_percent_of_the_mean_size": 13.6, "mean_absolute_difference_in_changes_between_members_as_percent_of_their_mean_size": 55.0}, "ωB97M-V against r²SCAN+rVV10": {"on_each_member's_sign": {"agree": 2, "disagree": 0}, "on_each_pair's_order": {"agree": 1, "disagree": 0}, "mean_difference": -0.03, "mean_absolute_difference_as_percent_of_the_mean_size": 1.0, "mean_absolute_difference_in_changes_between_members_as_percent_of_their_mean_size": 4.0}, "RPBE against r²SCAN+rVV10": {"on_each_member's_sign": {"agree": 3, "disagree": 0}, "on_each_pair's_order": {"agree": 2, "disagree": 1}, "mean_difference": 0.0767, "mean_absolute_difference_as_percent_of_the_mean_size": 10.3, "mean_absolute_difference_in_changes_between_members_as_percent_of_their_mean_size": 38.9}}}, {"quantity": "the energy for the atom to leave with its ligands, in eV", "methods_and_checks": ["A model of a step in thermal atomic layer etching. Materials and reagents are varied systematically, so this pair needn't be a known or workable etch. Each value is the energy of its equation's right side less the left, so a large positive one is a very unfavourable step. What isn't in square brackets is a gas. Each gas is the one written molecule, though some would condense or form dimers, as those of Al and Ga do strongly. Plane-wave PAW DFT, with no zero-point terms. Learned potentials proposed the structures, r²SCAN+rVV10 converged them, and any other method is a single point on those. RPBE has no dispersion term, so can put a state that dispersion binds, as it does a large adsorbed molecule, far too high. This sort missed our check against the temperatures at which chlorosilanes and TiCl₄ begin to etch fluoride powders, which tests only an order. Over 17 cases, the energy of an atom's whole removal from one flat face in r²SCAN+rVV10 put 28 of 38 like pairs (74%) in the measured order, where the mark was 75% and chance gives 50%. Those cases rest on seven slabs, and no other ligand or sort of surface was tested. With two or more ligands on the atom, one search alone can miss a far lower form. "], "members": [{"member": "MgF₂", "note": "[Mg with 1 C₂H₅] → [vacancy] + MgF(C₂H₅). In r²SCAN+rVV10 the vacancy can heal by 1.0 eV.", "r²SCAN+rVV10": 4.8, "HSE06-D3(BJ)": 4.55, "rev-vdW-DF2": 3.96, "RPBE": 2.57, "ωB97M-V": 4.52}, {"member": "NiF₂", "note": "[Ni with 1 C₂H₅] → [vacancy] + NiF(C₂H₅). In r²SCAN+rVV10 another spin of NiF(C₂H₅) lies within 0.3 eV, which the other methods didn't calculate and may prefer. The Ni ion's spin changes, on which methods differ much. In r²SCAN+rVV10 the vacancy can heal by 0.9 eV. HSE06-D3(BJ) is less sure here.", "r²SCAN+rVV10": 4.4, "HSE06-D3(BJ)": 4.02, "rev-vdW-DF2": 3.18, "RPBE": 1.55}, {"member": "ZnF₂", "note": "[Zn with 1 C₂H₅] → [vacancy] + ZnF(C₂H₅). By a learned potential, the surface with 1 C₂H₅ on its Zn atom and 1 F fewer is metastable by about 0.6 eV. In r²SCAN+rVV10 the vacancy can heal by 0.7 eV.", "r²SCAN+rVV10": 2.61, "HSE06-D3(BJ)": 2.15, "rev-vdW-DF2": 1.74, "RPBE": 0.08, "ωB97M-V": 2.42}], "agreement": {"margin": 0.03, "all methods but RPBE": {"on_each_member's_sign": {"agree": 3, "disagree": 0}, "on_each_pair's_order": {"agree": 3, "disagree": 0}}, "all methods": {"on_each_member's_sign": {"agree": 3, "disagree": 0}, "on_each_pair's_order": {"agree": 3, "disagree": 0}}, "HSE06-D3(BJ) against r²SCAN+rVV10": {"on_each_member's_sign": {"agree": 3, "disagree": 0}, "on_each_pair's_order": {"agree": 3, "disagree": 0}, "mean_difference": -0.363, "mean_absolute_difference_as_percent_of_the_mean_size": 9.2, "mean_absolute_difference_in_changes_between_members_as_percent_of_their_mean_size": 9.6}, "rev-vdW-DF2 against r²SCAN+rVV10": {"on_each_member's_sign": {"agree": 3, "disagree": 0}, "on_each_pair's_order": {"agree": 3, "disagree": 0}, "mean_difference": -0.977, "mean_absolute_difference_as_percent_of_the_mean_size": 24.8, "mean_absolute_difference_in_changes_between_members_as_percent_of_their_mean_size": 17.4}, "ωB97M-V against r²SCAN+rVV10": {"on_each_member's_sign": {"agree": 2, "disagree": 0}, "on_each_pair's_order": {"agree": 1, "disagree": 0}, "mean_difference": -0.235, "mean_absolute_difference_as_percent_of_the_mean_size": 6.3, "mean_absolute_difference_in_changes_between_members_as_percent_of_their_mean_size": 4.1}, "RPBE against r²SCAN+rVV10": {"on_each_member's_sign": {"agree": 3, "disagree": 0}, "on_each_pair's_order": {"agree": 3, "disagree": 0}, "mean_difference": -2.54, "mean_absolute_difference_as_percent_of_the_mean_size": 64.4, "mean_absolute_difference_in_changes_between_members_as_percent_of_their_mean_size": 28.3}}}, {"quantity": "the energy of the whole removal from this site, in eV", "methods_and_checks": ["A model of a step in thermal atomic layer etching. Materials and reagents are varied systematically, so this pair needn't be a known or workable etch. Each value is the energy of its equation's right side less the left, so a large positive one is a very unfavourable step. What isn't in square brackets is a gas. Each gas is the one written molecule, though some would condense or form dimers, as those of Al and Ga do strongly. Plane-wave PAW DFT, with no zero-point terms. Learned potentials proposed the structures, r²SCAN+rVV10 converged them, and any other method is a single point on those. RPBE has no dispersion term, so can put a state that dispersion binds, as it does a large adsorbed molecule, far too high. This sort missed our check against the temperatures at which chlorosilanes and TiCl₄ begin to etch fluoride powders, which tests only an order. Over 17 cases, the energy of an atom's whole removal from one flat face in r²SCAN+rVV10 put 28 of 38 like pairs (74%) in the measured order, where the mark was 75% and chance gives 50%. Those cases rest on seven slabs, and no other ligand or sort of surface was tested. With two or more ligands on the atom, one search alone can miss a far lower form. "], "members": [{"member": "MgF₂", "note": "[surface] + C₂H₆ → [vacancy] + MgF(C₂H₅) + HF. In r²SCAN+rVV10 the vacancy can heal by 1.0 eV.", "r²SCAN+rVV10": 8.43, "HSE06-D3(BJ)": 8.02, "rev-vdW-DF2": 7.53, "RPBE": 6.46, "ωB97M-V": 8.08}, {"member": "NiF₂", "note": "[surface] + C₂H₆ → [vacancy] + NiF(C₂H₅) + HF. In r²SCAN+rVV10 another spin of NiF(C₂H₅) lies within 0.3 eV, which the other methods didn't calculate and may prefer. The Ni ion's spin changes, on which methods differ much. In r²SCAN+rVV10 the vacancy can heal by 0.9 eV. HSE06-D3(BJ) is less sure here.", "r²SCAN+rVV10": 6.66, "HSE06-D3(BJ)": 6.52, "rev-vdW-DF2": 4.56, "RPBE": 3.52, "ωB97M-V": 6.98}, {"member": "ZnF₂", "note": "[surface] + C₂H₆ → [vacancy] + ZnF(C₂H₅) + HF. In r²SCAN+rVV10 the vacancy can heal by 0.7 eV.", "r²SCAN+rVV10": 4.74, "HSE06-D3(BJ)": 4.24, "rev-vdW-DF2": 3.73, "RPBE": 2.5, "ωB97M-V": 4.55}], "agreement": {"margin": 0.03, "all methods but RPBE": {"on_each_member's_sign": {"agree": 3, "disagree": 0}, "on_each_pair's_order": {"agree": 3, "disagree": 0}}, "all methods": {"on_each_member's_sign": {"agree": 3, "disagree": 0}, "on_each_pair's_order": {"agree": 3, "disagree": 0}}, "HSE06-D3(BJ) against r²SCAN+rVV10": {"on_each_member's_sign": {"agree": 3, "disagree": 0}, "on_each_pair's_order": {"agree": 3, "disagree": 0}, "mean_difference": -0.35, "mean_absolute_difference_as_percent_of_the_mean_size": 5.3, "mean_absolute_difference_in_changes_between_members_as_percent_of_their_mean_size": 9.8}, "rev-vdW-DF2 against r²SCAN+rVV10": {"on_each_member's_sign": {"agree": 3, "disagree": 0}, "on_each_pair's_order": {"agree": 3, "disagree": 0}, "mean_difference": -1.34, "mean_absolute_difference_as_percent_of_the_mean_size": 20.2, "mean_absolute_difference_in_changes_between_members_as_percent_of_their_mean_size": 32.5}, "ωB97M-V against r²SCAN+rVV10": {"on_each_member's_sign": {"agree": 3, "disagree": 0}, "on_each_pair's_order": {"agree": 3, "disagree": 0}, "mean_difference": -0.0733, "mean_absolute_difference_as_percent_of_the_mean_size": 4.3, "mean_absolute_difference_in_changes_between_members_as_percent_of_their_mean_size": 18.2}, "RPBE against r²SCAN+rVV10": {"on_each_member's_sign": {"agree": 3, "disagree": 0}, "on_each_pair's_order": {"agree": 3, "disagree": 0}, "mean_difference": -2.45, "mean_absolute_difference_as_percent_of_the_mean_size": 37.1, "mean_absolute_difference_in_changes_between_members_as_percent_of_their_mean_size": 31.7}}}, {"quantity": "the energy of the whole removal from the bulk crystal, in eV", "methods_and_checks": ["A model of a step in thermal atomic layer etching. Materials and reagents are varied systematically, so this pair needn't be a known or workable etch. Each value is the energy of its equation's right side less the left, so a large positive one is a very unfavourable step. What isn't in square brackets is a gas. Each gas is the one written molecule, though some would condense or form dimers, as those of Al and Ga do strongly. Plane-wave PAW DFT, with no zero-point terms. Learned potentials proposed the structures, r²SCAN+rVV10 converged them, and any other method is a single point on those. RPBE has no dispersion term, so can put a state that dispersion binds, as it does a large adsorbed molecule, far too high. This sort missed our check against the temperatures at which chlorosilanes and TiCl₄ begin to etch fluoride powders, which tests only an order. Over 17 cases, the energy of an atom's whole removal from one flat face in r²SCAN+rVV10 put 28 of 38 like pairs (74%) in the measured order, where the mark was 75% and chance gives 50%. Those cases rest on seven slabs, and no other ligand or sort of surface was tested. With two or more ligands on the atom, one search alone can miss a far lower form. "], "members": [{"member": "MgF₂", "note": "[Mg's share of the crystal] + C₂H₆ → MgF(C₂H₅) + HF.", "r²SCAN+rVV10": 6.6, "HSE06-D3(BJ)": 6.31, "rev-vdW-DF2": 5.92, "RPBE": 5.12, "ωB97M-V": 6.31}, {"member": "NiF₂", "note": "[Ni's share of the crystal] + C₂H₆ → NiF(C₂H₅) + HF. In r²SCAN+rVV10 another spin of NiF(C₂H₅) lies within 0.3 eV, which the other methods didn't calculate and may prefer. The Ni ion's spin changes, on which methods differ much.", "r²SCAN+rVV10": 4.69, "HSE06-D3(BJ)": 4.7, "rev-vdW-DF2": 3.04, "RPBE": 2.42, "ωB97M-V": 4.98}, {"member": "ZnF₂", "note": "[Zn's share of the crystal] + C₂H₆ → ZnF(C₂H₅) + HF.", "r²SCAN+rVV10": 3.57, "HSE06-D3(BJ)": 3.23, "rev-vdW-DF2": 2.8, "RPBE": 1.95, "ωB97M-V": 3.43}], "agreement": {"margin": 0.03, "all methods but RPBE": {"on_each_member's_sign": {"agree": 3, "disagree": 0}, "on_each_pair's_order": {"agree": 3, "disagree": 0}}, "all methods": {"on_each_member's_sign": {"agree": 3, "disagree": 0}, "on_each_pair's_order": {"agree": 3, "disagree": 0}}, "HSE06-D3(BJ) against r²SCAN+rVV10": {"on_each_member's_sign": {"agree": 3, "disagree": 0}, "on_each_pair's_order": {"agree": 3, "disagree": 0}, "mean_difference": -0.207, "mean_absolute_difference_as_percent_of_the_mean_size": 4.3, "mean_absolute_difference_in_changes_between_members_as_percent_of_their_mean_size": 11.6}, "rev-vdW-DF2 against r²SCAN+rVV10": {"on_each_member's_sign": {"agree": 3, "disagree": 0}, "on_each_pair's_order": {"agree": 3, "disagree": 0}, "mean_difference": -1.03, "mean_absolute_difference_as_percent_of_the_mean_size": 20.9, "mean_absolute_difference_in_changes_between_members_as_percent_of_their_mean_size": 32.0}, "ωB97M-V against r²SCAN+rVV10": {"on_each_member's_sign": {"agree": 3, "disagree": 0}, "on_each_pair's_order": {"agree": 3, "disagree": 0}, "mean_difference": -0.0467, "mean_absolute_difference_as_percent_of_the_mean_size": 4.8, "mean_absolute_difference_in_changes_between_members_as_percent_of_their_mean_size": 19.1}, "RPBE against r²SCAN+rVV10": {"on_each_member's_sign": {"agree": 3, "disagree": 0}, "on_each_pair's_order": {"agree": 3, "disagree": 0}, "mean_difference": -1.79, "mean_absolute_difference_as_percent_of_the_mean_size": 36.1, "mean_absolute_difference_in_changes_between_members_as_percent_of_their_mean_size": 26.1}}}, {"quantity": "the energy to take up the last ligand from another reagent, in eV", "methods_and_checks": ["A model of a step in thermal atomic layer etching. Materials and reagents are varied systematically, so this pair needn't be a known or workable etch. Each value is the energy of its equation's right side less the left, so a large positive one is a very unfavourable step. What isn't in square brackets is a gas. Each gas is the one written molecule, though some would condense or form dimers, as those of Al and Ga do strongly. Plane-wave PAW DFT, with no zero-point terms. Learned potentials proposed the structures, r²SCAN+rVV10 converged them, and any other method is a single point on those. RPBE has no dispersion term, so can put a state that dispersion binds, as it does a large adsorbed molecule, far too high. This sort missed our check against the temperatures at which chlorosilanes and TiCl₄ begin to etch fluoride powders, which tests only an order. Over 17 cases, the energy of an atom's whole removal from one flat face in r²SCAN+rVV10 put 28 of 38 like pairs (74%) in the measured order, where the mark was 75% and chance gives 50%. Those cases rest on seven slabs, and no other ligand or sort of surface was tested. With two or more ligands on the atom, one search alone can miss a far lower form. "], "members": [{"member": "MgF₂", "note": "[surface] + Zn(C₂H₅)₂ → [Mg with 1 C₂H₅] + ZnF(C₂H₅).", "r²SCAN+rVV10": 2.31, "HSE06-D3(BJ)": 2.26, "rev-vdW-DF2": 2.3, "RPBE": 2.6, "ωB97M-V": 2.31}, {"member": "NiF₂", "note": "[surface] + Zn(C₂H₅)₂ → [Ni with 1 C₂H₅] + ZnF(C₂H₅).", "r²SCAN+rVV10": 0.94, "HSE06-D3(BJ)": 1.27, "rev-vdW-DF2": 0.12, "RPBE": 0.68}, {"member": "ZnF₂", "note": "[surface] + Zn(C₂H₅)₂ → [Zn with 1 C₂H₅] + ZnF(C₂H₅). By a learned potential, the surface with 1 C₂H₅ on its Zn atom and 1 F fewer is metastable by about 0.6 eV.", "r²SCAN+rVV10": 0.82, "HSE06-D3(BJ)": 0.87, "rev-vdW-DF2": 0.72, "RPBE": 1.14, "ωB97M-V": 0.88}], "agreement": {"margin": 0.03, "all methods but RPBE": {"on_each_member's_sign": {"agree": 3, "disagree": 0}, "on_each_pair's_order": {"agree": 2, "disagree": 1}}, "all methods": {"on_each_member's_sign": {"agree": 3, "disagree": 0}, "on_each_pair's_order": {"agree": 2, "disagree": 1}}, "HSE06-D3(BJ) against r²SCAN+rVV10": {"on_each_member's_sign": {"agree": 3, "disagree": 0}, "on_each_pair's_order": {"agree": 3, "disagree": 0}, "mean_difference": 0.11, "mean_absolute_difference_as_percent_of_the_mean_size": 10.6, "mean_absolute_difference_in_changes_between_members_as_percent_of_their_mean_size": 25.5}, "rev-vdW-DF2 against r²SCAN+rVV10": {"on_each_member's_sign": {"agree": 3, "disagree": 0}, "on_each_pair's_order": {"agree": 2, "disagree": 1}, "mean_difference": -0.31, "mean_absolute_difference_as_percent_of_the_mean_size": 22.9, "mean_absolute_difference_in_changes_between_members_as_percent_of_their_mean_size": 54.4}, "ωB97M-V against r²SCAN+rVV10": {"on_each_member's_sign": {"agree": 2, "disagree": 0}, "on_each_pair's_order": {"agree": 1, "disagree": 0}, "mean_difference": 0.03, "mean_absolute_difference_as_percent_of_the_mean_size": 1.9, "mean_absolute_difference_in_changes_between_members_as_percent_of_their_mean_size": 4.0}, "RPBE against r²SCAN+rVV10": {"on_each_member's_sign": {"agree": 3, "disagree": 0}, "on_each_pair's_order": {"agree": 2, "disagree": 1}, "mean_difference": 0.117, "mean_absolute_difference_as_percent_of_the_mean_size": 21.4, "mean_absolute_difference_in_changes_between_members_as_percent_of_their_mean_size": 38.9}}}, {"quantity": "the energy of the whole removal from this site by that reagent, in eV", "methods_and_checks": ["A model of a step in thermal atomic layer etching. Materials and reagents are varied systematically, so this pair needn't be a known or workable etch. Each value is the energy of its equation's right side less the left, so a large positive one is a very unfavourable step. What isn't in square brackets is a gas. Each gas is the one written molecule, though some would condense or form dimers, as those of Al and Ga do strongly. Plane-wave PAW DFT, with no zero-point terms. Learned potentials proposed the structures, r²SCAN+rVV10 converged them, and any other method is a single point on those. RPBE has no dispersion term, so can put a state that dispersion binds, as it does a large adsorbed molecule, far too high. This sort missed our check against the temperatures at which chlorosilanes and TiCl₄ begin to etch fluoride powders, which tests only an order. Over 17 cases, the energy of an atom's whole removal from one flat face in r²SCAN+rVV10 put 28 of 38 like pairs (74%) in the measured order, where the mark was 75% and chance gives 50%. Those cases rest on seven slabs, and no other ligand or sort of surface was tested. With two or more ligands on the atom, one search alone can miss a far lower form. "], "members": [{"member": "MgF₂", "note": "[surface] + Zn(C₂H₅)₂ → [vacancy] + MgF(C₂H₅) + ZnF(C₂H₅). In r²SCAN+rVV10 the vacancy can heal by 1.0 eV.", "r²SCAN+rVV10": 7.11, "HSE06-D3(BJ)": 6.81, "rev-vdW-DF2": 6.26, "RPBE": 5.17, "ωB97M-V": 6.82}, {"member": "NiF₂", "note": "[surface] + Zn(C₂H₅)₂ → [vacancy] + NiF(C₂H₅) + ZnF(C₂H₅). In r²SCAN+rVV10 another spin of NiF(C₂H₅) lies within 0.3 eV, which the other methods didn't calculate and may prefer. The Ni ion's spin changes, on which methods differ much. In r²SCAN+rVV10 the vacancy can heal by 0.9 eV. HSE06-D3(BJ) is less sure here.", "r²SCAN+rVV10": 5.34, "HSE06-D3(BJ)": 5.3, "rev-vdW-DF2": 3.3, "RPBE": 2.23, "ωB97M-V": 5.71}, {"member": "ZnF₂", "note": "[surface] + Zn(C₂H₅)₂ → [vacancy] + 2 ZnF(C₂H₅). In r²SCAN+rVV10 the vacancy can heal by 0.7 eV.", "r²SCAN+rVV10": 3.42, "HSE06-D3(BJ)": 3.03, "rev-vdW-DF2": 2.46, "RPBE": 1.22, "ωB97M-V": 3.29}], "agreement": {"margin": 0.03, "all methods but RPBE": {"on_each_member's_sign": {"agree": 3, "disagree": 0}, "on_each_pair's_order": {"agree": 3, "disagree": 0}}, "all methods": {"on_each_member's_sign": {"agree": 3, "disagree": 0}, "on_each_pair's_order": {"agree": 3, "disagree": 0}}, "HSE06-D3(BJ) against r²SCAN+rVV10": {"on_each_member's_sign": {"agree": 3, "disagree": 0}, "on_each_pair's_order": {"agree": 3, "disagree": 0}, "mean_difference": -0.243, "mean_absolute_difference_as_percent_of_the_mean_size": 4.6, "mean_absolute_difference_in_changes_between_members_as_percent_of_their_mean_size": 9.5}, "rev-vdW-DF2 against r²SCAN+rVV10": {"on_each_member's_sign": {"agree": 3, "disagree": 0}, "on_each_pair's_order": {"agree": 3, "disagree": 0}, "mean_difference": -1.28, "mean_absolute_difference_as_percent_of_the_mean_size": 24.3, "mean_absolute_difference_in_changes_between_members_as_percent_of_their_mean_size": 32.2}, "ωB97M-V against r²SCAN+rVV10": {"on_each_member's_sign": {"agree": 3, "disagree": 0}, "on_each_pair's_order": {"agree": 3, "disagree": 0}, "mean_difference": -0.0167, "mean_absolute_difference_as_percent_of_the_mean_size": 5.0, "mean_absolute_difference_in_changes_between_members_as_percent_of_their_mean_size": 17.9}, "RPBE against r²SCAN+rVV10": {"on_each_member's_sign": {"agree": 3, "disagree": 0}, "on_each_pair's_order": {"agree": 3, "disagree": 0}, "mean_difference": -2.42, "mean_absolute_difference_as_percent_of_the_mean_size": 45.7, "mean_absolute_difference_in_changes_between_members_as_percent_of_their_mean_size": 31.7}}}]}